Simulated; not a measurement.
{"material": "amorphous Ge₂₃Sb₁₈Te₄₈Se₁₁", "nominal_atomic_percent": {"Ge": 23.0, "Sb": 18.0, "Se": 11.0, "Te": 48.0}, "how_its_cells_were_made": "A learned potential (a NEP) cooled 6 melts of about 100 atoms (starting temperature 1200 K) at 0.7 to 2.1 K/ps, under 0.3 GPa, and another, PET-MAD, annealed them. VASP, in r²SCAN+rVV10 without spin, then relaxed each glass's atoms and volume at 0 K. The melts were cooled under a load, which was chosen to bring six trial glasses near their measured densities. So fast a quench leaves more disorder than a real glass has, and the composition may really crystallise or unmix.", "cell": "Number 6 of 6. One cell's values scatter about the glass's.", "atoms_in_the_cell": {"Ge": 23, "Sb": 18, "Se": 11, "Te": 48}, "structure": {"method": "A learned potential's quench, last relaxed in r²SCAN+rVV10 by our DFT code.", "cubic_cell_side_angstrom": 14.784, "positions_angstrom": {"Ge": [[5.46, 6.57, 1.64], [10.98, 14.75, 12.44], [12.55, 6.61, 5.12], [5.35, 13.04, 14.38], [8.71, 5.32, 13.92], [2.74, 3.31, 0.23], [4.33, 4.53, 5.61], [14.21, 12.48, 3.83], [2.96, 12.19, 8.39], [8.19, 12.79, 3.86], [14.35, 14.73, 6.71], [7.21, 1.68, 14.05], [1.32, 7.67, 5.16], [1.0, 3.25, 6.53], [7.2, 14.12, 10.78], [2.22, 8.74, 1.58], [7.51, 10.38, 1.71], [5.17, 10.3, 0.5], [8.64, 3.45, 10.14], [14.31, 1.18, 13.74], [13.95, 13.19, 10.89], [12.43, 6.15, 1.53], [6.74, 5.92, 7.28]], "Sb": [[9.27, 7.45, 10.56], [11.22, 2.56, 0.88], [10.81, 14.32, 4.18], [9.45, 9.84, 6.57], [13.55, 10.87, 7.66], [2.88, 0.16, 12.13], [10.33, 11.86, 9.96], [6.46, 11.72, 9.67], [3.01, 0.64, 2.64], [11.56, 3.07, 4.79], [3.86, 1.05, 8.16], [2.6, 7.21, 8.75], [13.22, 8.97, 11.28], [3.24, 7.13, 12.83], [7.42, 3.53, 3.14], [12.35, 4.8, 12.03], [9.16, 7.13, 3.44], [3.85, 11.83, 4.14]], "Se": [[6.19, 4.29, 0.98], [9.89, 1.31, 5.87], [8.38, 11.99, 7.66], [12.57, 13.11, 8.6], [10.15, 5.13, 2.09], [13.5, 0.14, 4.28], [4.82, 13.43, 7.38], [13.65, 5.18, 3.58], [4.25, 9.5, 2.74], [9.0, 12.22, 1.59], [13.21, 4.17, 0.16]], "Te": [[5.65, 1.43, 10.57], [0.94, 12.18, 6.16], [6.01, 6.36, 4.77], [7.44, 8.21, 8.24], [8.83, 8.33, 0.87], [8.23, 1.14, 1.77], [4.36, 0.9, 14.76], [13.07, 1.09, 11.16], [14.52, 8.81, 13.98], [4.03, 4.45, 12.04], [4.19, 12.35, 12.0], [10.4, 5.39, 6.01], [9.8, 2.83, 13.17], [13.27, 2.9, 7.07], [2.39, 10.11, 14.11], [12.32, 0.01, 0.4], [5.25, 2.28, 4.65], [7.85, 3.6, 7.49], [7.23, 5.44, 11.47], [11.91, 12.01, 12.42], [14.23, 7.29, 7.01], [10.93, 6.99, 13.19], [11.53, 8.62, 3.82], [1.5, 3.24, 12.66], [1.9, 4.94, 4.63], [13.42, 10.66, 0.9], [10.85, 5.06, 9.58], [0.07, 9.19, 3.03], [7.26, 10.25, 4.4], [3.32, 8.75, 6.54], [1.67, 14.4, 9.39], [14.52, 6.45, 11.02], [11.3, 9.05, 8.85], [7.81, 13.81, 13.37], [0.83, 2.17, 1.75], [0.78, 13.61, 13.5], [1.93, 0.94, 5.63], [5.78, 7.87, 13.98], [11.45, 11.8, 5.24], [5.74, 13.51, 2.92], [4.48, 4.94, 8.34], [2.72, 6.15, 1.32], [1.69, 3.45, 8.99], [0.52, 10.34, 9.93], [1.88, 12.78, 2.27], [8.18, 10.44, 11.59], [4.29, 8.48, 10.55], [9.57, 0.02, 9.89]]}}, "density": {"method": "The volume that VASP's r²SCAN+rVV10 gave after the learned potential's quench.", "known_error": "It was about 4% under the measured density in 32 chalcogenide glasses and films.", "g_per_cm3": 5.58}, "thermal_conductivity": {"method": "Calculated by the harmonic theory of Allen and Feldman, in r²SCAN+rVV10 without spin, by our plane-wave PAW DFT code. That relaxed the cell's atoms again at its volume, to 0.003 eV/Å, and found its force constants by perturbation theory, at 300 eV and Γ. They were interpolated to 4×4×4 wavevectors. The long-ranged forces of the Born charges are left out in this cell, where the filled and empty levels at that k-point, which may be a defect's, lie within 0.5 eV, and the levels there are smeared by 0.05 eV. A mode's diffusivity sums its couplings to the others by the heat flux, and we gave that sum's delta function a Gaussian's standard deviation of 0.3 meV, which is four spacings of the lower half of the modes. The modes have Bose–Einstein statistics, and the structure is frozen at every temperature. Anharmonicity, the long free paths of sound waves, any electrons' heat and a film's interfaces are left out.", "known_error": "It usually reads low, and it failed its check on changes. For about 35 chalcogenide glasses and films at room temperature, it gave a median of about 0.75 of the measured value, and 0.6 to 1.15 for eight in ten. Most bulk selenides read about 0.7, as did Ge₂Sb₂Te₅, the best-measured film, while one laboratory's films and two Te-rich glasses mostly read high. It followed the changes among bulk Ge–Ga–Se glasses, but among like tellurides it did worse than assuming none. Other temperatures are unchecked, and many such glasses soften or crystallise below 600 K.", "cautions": ["Some of these results are doubtful; see the notes after them."], "at_300_k_w_per_m_k": 0.165, "along_x_y_and_z_at_300_k_w_per_m_k": [0.178, 0.155, 0.161], "by_temperature_w_per_m_k": {"100 K": 0.153, "150 K": 0.16, "200 K": 0.163, "250 K": 0.164, "300 K": 0.165, "400 K": 0.165, "500 K": 0.166, "600 K": 0.166}, "notes_on_the_results": {"cautions": ["In this cell, some interpolated modes away from Γ are imaginary, and are left out."]}}, "notes_on_the_results": {"remarks": ["3 of the 6 melts showed Bragg peaks at first, and ended amorphous only when cooled again, faster."]}, "run_times": ["r²SCAN+rVV10 relaxation, perturbation theory and Allen–Feldman sums in our DFT code (100 atoms): 2,675 s on 16 vCPUs (AMD EPYC)."]}